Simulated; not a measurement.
{"formula": "Ti2Nb4In3C3", "space_group": "C2/c", "property": "relaxed structure and formation energy", "method": {"name": "r²SCAN", "program": "dft", "known_error": "On alloys and other crystals with few anions or none in our tests, it missed measured formation enthalpies by 0.05 eV per atom and volumes by 1.5% on average. Its competing phases and elements may have used any of our builds. Put on one zero, their energies agreed within 0.13 meV per atom in nine of ten, but about one magnetic run in fifty ended in another state."}, "notes": ["A learned potential took the relaxation's first steps, and DFT finished it. No distortion of lower symmetry was looked for, except any that an order of spins or orbitals brings, so the crystal may be unstable against one.", "The hull is built from a list of measured and predicted phases of these elements, in the same method. Most of those were relaxed by a learned potential and then loosely by DFT, which in a few left the potential's cell as it was.", "In our tests the cohesive energies of 22 transition metals missed by 0.4 eV per atom on average, and a compound carries its elements' errors in proportion.", "The states at the Fermi level are averaged over about 0.1 eV.", "A label such as Nb1 counts that element's sites, in the structure's order.", "The formation energy is relative to ω-Ti (lower in r²SCAN than its usual form), bcc Nb, tetragonal In and graphite.", "Our list of phases has no other structure of this formula, so none was compared."], "values": {"formation_energy_eV_per_atom": -0.628, "energy_above_hull_meV_per_atom": 2, "cohesive_energy_eV_per_atom": 6.06, "band_gap_eV": 0.0, "states_at_fermi_level_per_eV_per_atom": 0.34, "unenhanced_sommerfeld_coefficient_mJ_per_K2_per_mol_of_atoms": 0.81, "density_g_per_cm3": 7.57, "volume_Å3_per_atom": 15.5, "magnetic_order": "none", "dimensions_of_bonding": 3, "is_polar": false, "nearest_neighbours_Å": {"Ti–C": 2.14, "Nb–C": 2.17, "Ti–In": 3.02}, "neighbours": {"Ti": "3 C (1 at 2.14, 1 at 2.15 and 1 at 2.17 Å), 1 Ti at 2.96 Å, 8 Nb (2 at 2.98, 2 at 3.13 and 4 at 3.16 Å) and 3 In (2 at 3.02 and 1 at 3.03 Å)", "Nb1 and Nb2": "3 C at 2.17 to 2.20 Å, 4 Ti at 2.98 to 3.16 Å, 5 Nb at 3.00 to 3.16 Å and 3 In at 3.03 to 3.04 Å", "In1 and In2": "2 Ti at 3.02 to 3.03 Å, 4 Nb at 3.03 to 3.04 Å and 6 In at 3.11 to 3.17 Å [anticuboctahedron]", "C1": "4 Nb at 2.17 Å and 2 Ti at 2.17 Å [CNb₄Ti₂ octahedron, angles 87 to 93°]", "C2": "2 Ti at 2.14 and 2.15 Å and 4 Nb (2 at 2.17 and 2 at 2.20 Å) [CTi₂Nb₄ octahedron, angles 86 to 93°]"}, "lowest_mixture_of_other_formulas": [{"formula": "TiNb3In2C2", "space_group": "P3m1", "share_of_atoms": 0.667, "formation_energy_eV_per_atom": -0.604, "structure_is_from": "OQMD"}, {"formula": "TiNbInC", "space_group": "P-6m2", "share_of_atoms": 0.333, "formation_energy_eV_per_atom": -0.682, "structure_is_from": "OQMD"}], "energy_above_that_mixture_meV_per_atom": 2}, "structure": {"cell": {"a": 9.447, "b": 5.457, "c": 14.769, "beta": 102.3}, "sites": [["Ti", "8f", 0.0554, 0.0826, 0.9186], ["Nb", "8f", 0.1106, 0.4146, 0.0822], ["Nb", "8f", 0.2235, 0.4172, 0.4177], ["In", "4e", 0, 0.5874, 0.25], ["In", "8f", 0.1649, 0.0816, 0.2503], ["C", "4c", 0.25, 0.25, 0], ["C", "8f", 0.0821, 0.2464, 0.5001]], "relaxed_in": "r²SCAN", "before_relaxation": {"source": "a calculated one from the Open Quantum Materials Database", "space_group": "C2/c", "cell": {"a": 9.505, "b": 5.491, "c": 14.801, "beta": 102.37}, "sites": [["Ti", "8f", 0.0555, 0.0826, 0.9188], ["Nb", "8f", 0.1106, 0.4148, 0.0822], ["Nb", "8f", 0.2235, 0.4174, 0.4178], ["In", "4e", 0, 0.587, 0.25], ["In", "8f", 0.1646, 0.0809, 0.2502], ["C", "4c", 0.25, 0.25, 0], ["C", "8f", 0.0821, 0.2462, 0.5]]}}, "notes_on_the_results": {"notes": ["Through its 3 C, Ti shares edges with 1 Ti and 2 Nb, and corners with 1 Ti (Ti–C–Ti 180°) and 8 Nb. Through its 3 C, each Nb shares edges with 1 Ti and 2 Nb, and corners with 4 Ti and 5 Nb (Nb–C–Nb 93 to 180°). That count leaves out In.", "The relaxed crystal is itself among the listed phases, one from OQMD.", "No lower state came from starting with parallel or opposed spins."]}, "run_times": {"relaxation_and_ground_state": ["The learned potential PET-MAD, first guess at the structure, which DFT may not use (24 atoms): 15 s on 4 vCPUs (AMD EPYC).", "r²SCAN single point, 11 runs: from 6 s (24 atoms, 96 k-points, light settings) to 85 s (48 atoms, 48 k-points, spin-polarised, light settings) on 16 vCPUs, summing to 6.6 min.", "r²SCAN relaxation (24 atoms, 96 k-points, 5 steps): 24 s on 16 vCPUs (AMD EPYC).", "r²SCAN single point with band energies (24 atoms, 120 k-points, bands at 164 k-points): 28 s on 16 vCPUs (AMD EPYC).", "Together these used 2.0 vCPU-hours."]}}